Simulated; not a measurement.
{"formula": "RbClO4", "space_group": "Pnma", "property": "Seebeck coefficient against doping and temperature", "of": {"carriers": "electrons"}, "method": {"name": "Boltzmann equation at a constant relaxation time, on r²SCAN's bands with spin–orbit coupling", "program": "The DFT code and BoltzTraP2 26.3.1", "known_error": "In our only tests with gaps over 1 eV in r²SCAN, on three oxides and TiCoSb, whose gaps reach 2.2 eV, it fell short of all 14 measured coefficients, typically by a third. Our checks add no k-points between the lines that a note describes, so a value can occasionally be off by several times what they show, above all where many bands cross near an edge, as in a supercell."}, "notes": ["Each mass is that of one parabolic band with as many electrons and the same conductivity or Seebeck coefficient.", "The values without an axis are for grains of all orientations side by side.", "While one sign of carrier conducts, the coefficient depends on how the relaxation time changes with energy, and not on its length. The second set of values has scattering in proportion to the density of states, which in doped crystals missed measurements by more, nearly always falling short, and sometimes had the wrong sign.", "The highest power factor is sought among the dopings of 10¹⁷ to 10²¹ per cm³ that give the coefficient the carriers' own sign, and leave the Fermi level within 0.5 eV of the gap.", "Doping only moves the Fermi level in the static crystal's bands, which is crude at 10²¹ per cm³. Phonon drag and polarons are left out, and whether the crystal can be so doped or so heated isn't calculated.", "The remaining notes are on the crystal's structure and ground state.", "The gap in r²SCAN is typically 20 to 30% too narrow, by our tests."], "structure": {"cell": {"a": 9.263, "b": 5.772, "c": 7.482}, "sites": [["Rb", "4c", 0.182, 0.25, 0.1608], ["Cl", "4c", 0.0685, 0.25, 0.6901], ["O", "4c", 0.1859, 0.25, 0.5623], ["O", "4c", 0.4312, 0.25, 0.9005], ["O", "8d", 0.0799, 0.0455, 0.8028]], "relaxed_in": "r²SCAN", "starting_structure": "a measured one from the Crystallography Open Database"}, "values": {"net_doping_per_cm3": [1e+18, 1e+19, 1e+20, 1e+21], "seebeck_coefficient_microvolt_per_K": {"300 K": [-421, -229, -77, null], "600 K": [-511, -315, -137, null], "900 K": [-564, -367, -181, null]}, "seebeck_coefficient_with_scattering_by_density_of_states_microvolt_per_K": {"300 K": [-376, -187, -51, null], "600 K": [-464, -269, -99, null], "900 K": [-514, -318, -136, null]}, "seebeck_coefficient_by_axis_microvolt_per_K": {"a": {"300 K": [null, null, -77, null], "600 K": [-511, -315, -137, null], "900 K": [-564, -367, -180, null]}, "b": {"300 K": [null, null, -77, null], "600 K": [-511, -315, -138, null], "900 K": [-565, -368, -182, null]}, "c": {"300 K": [-421, -229, -77, null], "600 K": [-511, -315, -137, null], "900 K": [-564, -367, -180, null]}}, "conductivity_over_relaxation_time_1e18_per_ohm_m_s": {"300 K": [0.049, 0.48, 4.7, null], "600 K": [0.047, 0.47, 4.6, null], "900 K": [0.046, 0.46, 4.5, null]}, "conductivity_over_relaxation_time_by_axis_1e18_per_ohm_m_s": {"a": {"300 K": [null, null, 4.6, null], "600 K": [0.046, 0.46, 4.5, null], "900 K": [0.045, 0.45, 4.3, null]}, "b": {"300 K": [null, null, 4.7, null], "600 K": [0.048, 0.48, 4.6, null], "900 K": [0.046, 0.46, 4.5, null]}, "c": {"300 K": [0.049, 0.49, 4.7, null], "600 K": [0.048, 0.48, 4.7, null], "900 K": [0.046, 0.46, 4.5, null]}}, "fermi_level_above_the_conduction_band_bottom_eV": {"300 K": [-0.06, 0.01, 0.13, null], "600 K": [-0.18, -0.05, 0.11, null], "900 K": [-0.31, -0.13, 0.09, null]}, "conductivity_mass_in_electron_masses": {"300 K": [0.58, 0.58, 0.6, null], "600 K": [0.6, 0.6, 0.61, null], "900 K": [0.62, 0.62, 0.63, null]}, "seebeck_mass_in_electron_masses": {"300 K": [0.57, 0.57, 0.58, null], "600 K": [0.57, 0.57, 0.58, null], "900 K": [0.58, 0.58, 0.58, null]}, "highest_power_factor_over_relaxation_time_1e10_W_per_m_K2_s": {"300 K": 3.1, "600 K": 8.6, "900 K": 15}, "doping_at_that_power_factor_per_cm3": {"300 K": 4e+19, "600 K": 1e+20, "900 K": 2e+20}, "seebeck_coefficient_at_that_power_factor_microvolt_per_K": {"300 K": -133, "600 K": -134, "900 K": -138}, "gap_of_these_bands_eV": 6.65}, "ground_state": {"method": "r²SCAN", "program": "dft", "energy_above_hull_meV_per_atom": 19, "magnetic_order": "none"}, "notes_on_the_results": {"notes": ["The bands have a gap of 6.65 eV, against a gap of 6.65 eV without spin–orbit coupling.", "Within 0.3 eV of their bottom, the conduction bands have minima at Γ (one valley).", "The sums count the calculated bands' states within 1.2 eV of the band edges, with BoltzTraP2's limit on the Fermi function's argument (fd._FD_XMAX) set to 60. For the second set, our script finds the mean squared velocity at each energy in bins of 0.005 meV, on up to eight randomly shifted k-meshes.", "BoltzTraP2 interpolated the bands from 226 k-points that symmetry leaves distinct, and misses further points near the edges by about 1 meV. The crystal's lattice planes lie up to 9.3 Å apart, so each k-point near a band edge was put on a line of 12 across the zone, at right angles to those planes. As a check, the sums were repeated with lines of half as many, and with a Fourier series that is smoother from one line to the next, each time with other random shifts. That changes the given tables of Seebeck coefficients and conductivities by 5% or less, with a coefficient's size taken as at least 86 μV/K and at most 500. Any that it changes by over 5%, or doesn't give, is null, as is an axis's coefficient wherever its conductivity is. So is any mass or power factor that rests on one, or itself changes by over 10%, or whose best doping isn't settled.", "A Seebeck coefficient is also null where the Fermi level would lie over 0.5 eV beyond the gap, which wasn't calculated."]}, "run_times": {"this_property": ["r²SCAN+SOC single point with band energies, 3 runs (24 atoms, 24 k-points): from 23 s (bands at 26 k-points) to 41 s (bands at 57 k-points) on 16 vCPUs, summing to 1.7 min.", "r²SCAN+SOC single point with band energies (24 atoms, 24 k-points, bands at 156 k-points): 1.7 min on 16 vCPUs (Intel Xeon).", "BoltzTraP2, band interpolation and Boltzmann transport, 3 runs (24 atoms, 14 bands): from 16 s (155 irreducible k-points) to 19 s (226 irreducible k-points) on 4 vCPUs (Intel Xeon), summing to 51 s.", "BoltzTraP2, band interpolation and search for valleys (24 atoms, 14 bands, 76 irreducible k-points): 2 s on 4 vCPUs (Intel Xeon).", "Together these used 58 vCPU-minutes."]}}